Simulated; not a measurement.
{"formula": "PdSi3P4", "space_group": "I-42m", "property": "surface energy and band edges", "of": {"face": "(1 1 0)", "terminations": ["PdSiP2, with Si2P2 at 1.86 Å beneath it as cut", "Si2P2, with PdSiP2 at 1.86 Å beneath it as cut"]}, "method": {"name": "r²SCAN on a slab, with HSE06 for the band edges that are marked so", "program": "dft", "known_error": "In our tests on ten faces, ionisation energies were on average 0.4 eV off in HSE06 and 0.8 in r²SCAN, and up to 1.1 and 1.7 too low (MgO), and seven faces' affinities 0.3 and 0.4 eV off on average, and up to 0.9 and 1.2; the surface energy is untested."}, "notes": ["The band edges given are the crystal's own.", "Broken Si–P bonds may be left dangling, and a face that rebonds can have a far lower energy and other band edges.", "The surface stress is rough: in our test on one face of a metal, it went from 0.8 to 1.9 N/m with the mesh and the thickness.", "The cut breaks 7.6 Si–P (2.25 to 2.29 Å) and 2.5 Pd–P (2.30 Å) bonds per nm², for the two new faces together.", "The slab's two sides differ, so its energy and stress are their means, and any pair of numbers is in the order of the terminations.", "The slab is bare and stoichiometric. A learned potential (PET-OMat) chose its cut and starting positions, from which r²SCAN relaxed it, with its middle held. A reconstruction may have been missed."], "caution": "Some of these results are doubtful; see the notes after them.", "structure": {"cell": {"a": 5.265, "c": 10.539}, "sites": [["Pd", "2a", 0, 0, 0], ["Si", "2b", 0, 0, 0.5], ["Si", "4d", 0, 0.5, 0.25], ["P", "8i", 0.2454, 0.2454, 0.3759]], "relaxed_in": "r²SCAN", "starting_structure": "a calculated one from the Alexandria database", "slab": {"atoms": 40, "thickness_A": 18.6, "surface_cell": {"a": 6.45, "b": 6.45, "gamma": 109.5}}}, "values": {"mean_surface_energy_J_per_m2": 0.7, "ionisation_energy_eV": [5.54, 5.06], "electron_affinity_eV": [5.08, 4.6], "ionisation_energy_hse06_eV": [5.89, 5.24], "electron_affinity_hse06_eV": [4.98, 4.32], "work_function_eV": [5.05, 4.57], "mean_tensile_surface_stress_averaged_over_directions_N_per_m": 0.1, "outer_atoms_move_out_from_slab_middle_A": [{"P": 0.0, "Pd": -0.61, "Si": -1.02}, {"P": {"least": 0.12, "greatest": 0.74}, "Si": -0.64}]}, "ground_state": {"method": "r²SCAN", "program": "dft", "energy_above_hull_meV_per_atom": 39, "magnetic_order": "none"}, "notes_on_the_results": {"notes": ["Relaxing forms new Pd–Si bonds of 2.47 Å.", "It moves Si atoms by up to 1.1 Å, so the values are of a face that has rearranged, and may no longer end as it was cut.", "The slab has no gap, because its faces have states of their own or charge passes between them. Moments or a larger reconstruction could open a gap and lower the energy.", "HSE06 was run on a mesh that is coarse for a slab with no gap, so its band edges are less sure.", "The remaining notes are on the crystal's structure and ground state.", "In r²SCAN, a gap as narrow as this crystal's is often half the real one, or less."]}, "run_times": {"this_property": ["The learned potential PET-OMat, first guess at the structure, which DFT may not use (8 atoms): 12 s on 4 vCPUs (AMD EPYC).", "The learned potential PET-OMat, screening and relaxations of candidate slabs, 3 runs (at most 128 atoms): from 35 s (1 face) to 5.7 min (13 faces) on 16 vCPUs (AMD EPYC), summing to 7.5 min.", "r²SCAN relaxation in a fixed cell, 7 runs (cell with vacuum): from 15 s (24 atoms, 16 k-points, 8 steps) to 2.4 min (40 atoms, 36 k-points, 6 steps) on 16 vCPUs, summing to 6.8 min.", "r²SCAN single point, 10 runs (cell with vacuum): from 13 s (48 atoms, 8 k-points) to 95 s (40 atoms, 81 k-points) on 16 vCPUs, summing to 7.1 min.", "r²SCAN single point, 5 runs: from 15 s (8 atoms, 250 k-points) to 58 s (8 atoms, 1,458 k-points) on 4 vCPUs (Intel Xeon), summing to 3.1 min.", "r²SCAN single point with band energies, 2 runs (bands at 18 k-points, cell with vacuum): 68 s (72 atoms, 12 k-points) and 2.5 min (80 atoms, 18 k-points) on 16 vCPUs (Intel Xeon).", "r²SCAN single point with band energies, 2 runs (8 atoms, bands at 1 k-point): 9 s (5×5×5 k-mesh) and 9 s (147 k-points) on 4 vCPUs (Intel Xeon).", "HSE06 single point with band energies (8 atoms, 5×5×5 k-mesh, bands at 5 k-points): 29 s on 16 vCPUs (Intel Xeon).", "HSE06 single point, 3 runs (cell with vacuum): from 35 s (24 atoms, 16 k-points) to 4.9 min (48 atoms, 8 k-points) on 16 vCPUs, summing to 8.4 min.", "Together these used 9.3 vCPU-hours.", "These runs were for 3 cuts of its faces together."]}}